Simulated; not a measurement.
{"formula": "TiSnS2", "space_group": "R-3m", "property": "electric field gradients and quadrupole couplings", "method": {"name": "r²SCAN", "program": "dft", "known_error": "In our tests on 74 crystals, 83 quadrupole couplings of various elements lay typically 10% from the measured ones, and within 25% four times in five, though small ones can be far off."}, "notes": ["The gradients are for atoms at rest. Vzz is the tensor's principal value of largest size. A coupling is the size of eQVzz/h, for the isotope's tabulated quadrupole moment Q (Stone, IAEA, INDC(NDS)-0833, 2021).", "Spin–orbit coupling is left out, which can move the gradients at and beside Sn. In our tests it moved some heavy elements' by next to nothing, and Bi's in Bi₂Se₃ by over half."], "caution": "Some of these results are doubtful; see the notes after them.", "structure": {"cell": {"a": 3.397, "c": 25.475}, "sites": [["Ti", "3a", 0, 0, 0], ["Sn", "3b", 0, 0, 0.5], ["S", "6c", 0, 0, 0.3897]], "relaxed_in": "r²SCAN", "starting_structure": "a calculated one from the Alexandria database"}, "values": {"sites": {"Ti": {"Vzz_1e21_V_per_m2": -2.77, "asymmetry": 0.0, "Vzz_axis": "along c", "isotope": "49Ti", "quadrupole_coupling_size_MHz": 16.5, "highest_NQR_line_MHz": 3.55}, "Sn": {"Vzz_1e21_V_per_m2": 15.5, "asymmetry": 0.0}, "S": {"Vzz_1e21_V_per_m2": 3.7, "asymmetry": 0.0, "isotope": "33S", "quadrupole_coupling_size_MHz": 6.21, "highest_NQR_line_MHz": 3.11}}}, "ground_state": {"method": "r²SCAN", "program": "dft", "energy_above_hull_meV_per_atom": 35, "magnetic_order": "none"}, "notes_on_the_results": {"notes": ["At Sn and S, a coarser mesh of k-points may change the gradient by up to a quarter, or by 0.04 × 10²¹ V/m² where it is small."]}, "run_times": {"this_property": ["r²SCAN single point with electric field gradients, 2 runs (4 atoms): 9 s (5,488 k-points) and 18 s (16,000 k-points) on 16 vCPUs (AMD EPYC)."]}}